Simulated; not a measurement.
{"formula": "C18H10Cl2N2O2", "space_group": "P-1", "property": "band gap under pressure", "method": {"name": "r²SCAN+rVV10, from cells of slightly less and more volume with the shape and atoms relaxed, at 0 K", "program": "dft", "known_error": "In our tests of r²SCAN on nine mostly stiff crystals without moments, the gap's dE/d ln V was on average 1.0 eV from the measured one and its dE/dP 7 meV per GPa, though a soft crystal's error per GPa can be many times that."}, "notes": ["Its molecules, chains or layers are only weakly bound to one another, so the modulus, and any slope per GPa, is rough."], "caution": "Some of these results are doubtful; see the notes after them.", "structure": {"cell": {"a": 3.686, "b": 6.735, "c": 14.34, "alpha": 99.08, "beta": 96.95, "gamma": 97.33}, "sites": [["C", "2i", 0.0595, 0.4294, 0.2467], ["C", "2i", 0.0732, 0.3924, 0.8849], ["C", "2i", 0.0999, 0.5683, 0.8454], ["C", "2i", 0.1249, 0.7858, 0.1698], ["C", "2i", 0.2099, 0.2601, 0.4576], ["C", "2i", 0.2606, 0.6103, 0.3012], ["C", "2i", 0.2938, 0.7885, 0.2617], ["C", "2i", 0.3903, 0.4617, 0.4547], ["C", "2i", 0.4263, 0.6095, 0.3977], ["H", "2i", 0.0289, 0.2911, 0.2766], ["H", "2i", 0.146, 0.9239, 0.1399], ["H", "2i", 0.2064, 0.3937, 0.9566], ["H", "2i", 0.2351, 0.0963, 0.5723], ["H", "2i", 0.4469, 0.9294, 0.3026], ["O", "2i", 0.012, 0.866, 0.6012], ["N", "2i", 0.3391, 0.2256, 0.5486], ["Cl", "2i", 0.3429, 0.7927, 0.9142]], "relaxed_in": "r²SCAN+rVV10", "starting_structure": "a measured one from the Crystallography Open Database"}, "values": {"gap_slope_with_pressure_meV_per_GPa": -48.5, "gap_slope_with_log_volume_eV": 0.77, "least_direct_gap_slope_with_log_volume_eV": 0.93, "hydrostatic_bulk_modulus_GPa": 15.8}, "ground_state": {"method": "r²SCAN+rVV10", "program": "dft", "energy_above_hull_meV_per_atom": 276, "band_gap_eV": 1.26, "magnetic_order": "none"}, "notes_on_the_results": {"notes": ["With 2% less and more volume (steps of 0.02 in ln V), and the shape and atoms relaxed, the pressure changes by +0.34 and −0.29 GPa, which is a bulk modulus of 15.8 GPa. Each 1% of volume changes a by 0.52%, b by 0.34% and c by 0.20%, and the angles too.", "The r²SCAN+rVV10 gap changes by −15 meV when squeezed and by +16 meV when stretched, so dE/d ln V is 0.77 eV and dE/dP is −48.5 meV per GPa.", "The least direct gap changes by −19 meV when squeezed and by +19 meV when stretched, so its dE/d ln V is 0.93 eV and its dE/dP is −59.1 meV per GPa.", "A slope of under 1 eV in the volume is within the method's error, so even its sign is unsure.", "The remaining notes are on the crystal's structure and ground state.", "In our tests on crystals of molecules, so narrow a gap in r²SCAN+rVV10 was typically 25 to 40% narrower than HSE06's, which may itself be too narrow."]}, "run_times": {"this_property": ["r²SCAN+rVV10 relaxation in a fixed cell, 11 runs (34 atoms, 120 k-points): from 18 s (4 steps) to 76 s (7 steps) on 16 vCPUs, summing to 8.7 min.", "r²SCAN+rVV10 single point with band energies, 3 runs (34 atoms, 30 k-points, bands at 63 k-points): 6 to 15 s each on 16 vCPUs, summing to 29 s.", "Together these used 2.5 vCPU-hours."]}}